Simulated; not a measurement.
{"material": "amorphous Si₄₃C₃₆H₂₁ at 2.448 g/cm³", "nominal_atomic_percent": {"C": 36.0, "H": 21.0, "Si": 43.0}, "how_its_cells_were_made": "Learned potentials (NEPs) cooled 6 melts of about 114 atoms (starting temperature 3400 to 3800 K) at 31 to 130 K/ps, at the stated density. Of several coolings of each, the amorphous one of lowest energy was annealed by the learned potential PET-MAD. The amorphous ones were 6 from the NEP fitted to PBEsol. VASP, in r²SCAN+rVV10 without spin, then relaxed each glass's atoms at 0 K. Springs hindered gas molecules from forming while it was hot. The density is an input. So fast a quench leaves far more dangling bonds than a real film has, and the composition may really crystallise or unmix.", "cells": 6, "density": {"method": "It's an input.", "g_per_cm3": 2.45}, "pressure": {"method": "The static pressure at that density, in r²SCAN+rVV10 by our DFT code.", "known_error": "It was within 1.5 GPa of VASP's in 19 films. It depends on the quench, and isn't a prediction of a deposited film's stress.", "gpa": -3.5}, "thermal_conductivity": {"method": "Calculated by the harmonic theory of Allen and Feldman, in r²SCAN+rVV10 without spin, by our plane-wave PAW DFT code. That relaxed each cell's atoms again at its volume, to 0.003 eV/Å, and found its force constants by perturbation theory, at 500 eV and the k-point (¼, ¼, ¼). They were interpolated to 4×4×4 wavevectors, with the long-ranged forces of the Born charges. Those forces are left out in cells 1 and 4, where the filled and empty levels at that k-point, which may be a defect's, lie within 0.5 eV, and the levels there are smeared by 0.05 eV. A mode's diffusivity sums its couplings to the others by the heat flux, and we gave that sum's delta function a Gaussian's standard deviation of 1.7 to 1.8 meV, which is four spacings of the lower half of the modes. The modes have Bose–Einstein statistics, and the structure is frozen at every temperature. Anharmonicity, the long free paths of sound waves, any electrons' heat and a film's interfaces are left out.", "known_error": "It failed its check, and can read far too low. For 17 films of silicon nitride, silicon and carbon at room temperature, it gave a median 0.7 of the measured value, and 0.4 to 1.0 for eight in ten. It told them apart no better than one constant does. Hydrogenated silicon came out at a third of the measured value, and a bulk diamond-like carbon at under a tenth. Three carbon films read 0.8 to 1.5 at room temperature, and 0.4 to 0.9 at 100 K.", "numerical_tests": "In tests on ten networks' cells, more k-points moved the value at 300 K by 1% or less, and the Born charges' forces by up to 3%. Twice the atoms raised silicon's by 11%. VASP's force constants, with our own sum, agreed within about 1% in one cell.", "cautions": ["Some of these results are doubtful; see the notes after them."], "at_300_k_w_per_m_k": 0.998, "its_standard_error_over_the_cells": 0.01, "by_cell_at_300_k_w_per_m_k": {"1": 0.97, "2": 1.01, "3": 1.0, "4": 0.989, "5": 0.977, "6": 1.04}, "thermal_diffusivity_at_300_k_mm2_per_s": 0.506, "by_temperature_w_per_m_k": {"100 K": 0.405, "150 K": 0.631, "200 K": 0.794, "250 K": 0.912, "300 K": 0.998, "400 K": 1.11, "500 K": 1.17, "600 K": 1.21}, "notes_on_the_results": {"cautions": ["In every cell, halving or doubling the Gaussian changes the value at 100 K by 15 to 19%."]}}, "minimum_thermal_conductivity": {"method": "Cahill and Pohl's formula, for comparison, with the speeds of sound from Voigt's averages of VASP's r²SCAN+rVV10 elastic constants. For those a learned potential proposed how the ions follow a strain.", "known_error": "For 17 films, the value at 300 K was a median 0.75 of the measured one, and 0.55 to 1.5 for eight in ten. It told them apart no better than one constant does.", "longitudinal_and_transverse_speeds_km_per_s": [9.06, 5.65], "at_300_k_w_per_m_k": 1.6, "at_high_temperature_w_per_m_k": 2.3}, "thermodynamics": {"method": "Our harmonic sums over the same r²SCAN+rVV10 modes of our DFT code, at constant volume.", "known_error": "They weren't checked against measurements. They leave out anharmonicity, expansion, the glass transition and the configurational entropy.", "heat_capacity_j_per_g_k": {"100 K": 0.185, "150 K": 0.36, "200 K": 0.529, "250 K": 0.679, "300 K": 0.806, "400 K": 0.992, "500 K": 1.11, "600 K": 1.2}, "vibrational_entropy_at_300_k_j_per_k_and_mole_of_atoms": 9.73, "zero_point_energy_mev_per_atom": 126.0}, "vibrations": {"method": "Our sums over the same harmonic r²SCAN+rVV10 modes and Allen–Feldman diffusivities of our DFT code, with the cells pooled. A participation ratio is 1 where all atoms share a mode's energy equally.", "known_error": "They weren't checked against measurements. In four cells of various glasses, VASP's wavenumbers agreed within about 5 cm⁻¹ (root mean square). So small a cell describes the lowest band poorly, and overstates a localised mode's participation ratio.", "columns": ["per cent of the modes", "their mean diffusivity in mm²/s", "per cent of the conductivity at 300 K", "their mean participation ratio at Γ", "per cent of the infrared intensity at Γ, by the Born charges of cells 2, 3, 5 and 6"], "by_wavenumber_per_cm": {"0 to 200": [6.7, 1.28, 30.5, 0.29, 0.9], "200 to 400": [24.7, 0.613, 47.1, 0.35, 2.2], "400 to 600": [18.2, 0.317, 14.0, 0.3, 6.6], "600 to 800": [23.5, 0.162, 5.8, 0.23, 55.5], "800 to 1000": [17.4, 0.139, 2.5, 0.17, 23.5], "1000 to 1200": [2.3, 0.018, 0.0, 0.03, 2.5], "1200 to 1400": [0.2, 0.018, 0.0, 0.01, 1.7], "1400 to 1600": [0.1, 0.007, 0.0, 0.01, 0.0], "1600 to 1800": [0.1, 0.005, 0.0, 0.01, 0.6], "1800 to 2000": [0.2, 0.002, 0.0, 0.01, 0.9], "2000 to 2200": [2.9, 0.004, 0.0, 0.01, 3.1], "2200 to 2400": [2.6, 0.004, 0.0, 0.01, 2.3], "2800 to 3000": [0.5, 0.0, 0.0, 0.01, 0.1], "3000 to 3200": [0.4, 0.0, 0.0, 0.01, 0.0]}}, "dielectric_response": {"method": "Perturbation theory in r²SCAN+rVV10 by our DFT code, on a shifted 2×2×2 mesh, with the ions' part from the harmonic modes at Γ. One soft mode can dominate that part in a cell, so these are medians over cells 2, 3, 5 and 6.", "known_error": "These weren't checked against measurements, and defect levels in a quenched cell's gap can inflate them. In 16 cells the electronic constant was a median 7% above that of a method in VASP, and the static one 11%.", "electronic_dielectric_constant": 6.88, "static_dielectric_constant": 11.3, "mean_born_charges_e": {"C": -2.59, "H": -0.53, "Si": 2.43}}, "run_times": ["r²SCAN+rVV10 relaxation, perturbation theory and Allen–Feldman sums in our DFT code, 2 runs (114 to 116 atoms): 563 to 582 s each on 16 vCPUs (AMD EPYC).", "r²SCAN+rVV10 relaxation, perturbation theory with a field and Allen–Feldman sums in our DFT code, 4 runs (114 atoms): 577 to 672 s each on 16 vCPUs (AMD EPYC)."]}